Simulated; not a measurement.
{"title": "On bare wurtzite ZnO(10-10), one Zn atom takes 2 Cl and then 2 PEt₃", "sort": "ligand addition", "process": "A model of a step in thermal atomic layer etching. Materials and reagents are varied systematically, so this pair needn't be a known or workable etch.", "surface": "bare wurtzite ZnO(10-10). The reacting atom is one of the top Zn atoms, chosen for its low coordination. It starts with 3 O as neighbours.", "notation": "Each energy is that of its equation's right side less the left, so it's negative where energy is released. What isn't in square brackets is a gas. PEt₃ is triethylphosphine.", "series": [{"series": "On oxides, a metal atom takes 2 Cl and then 2 PEt₃", "what_changes": "the surface", "here": "bare wurtzite ZnO(10-10)"}, {"series": "On bare wurtzite ZnO(10-10), one Zn atom takes 2 Cl and then 2 of a neutral base", "what_changes": "the ligand", "here": "PEt₃"}, {"series": "On bare wurtzite ZnO(10-10), one Zn atom takes 2 Cl and then one PEt₃ after another", "what_changes": "their number", "here": 2}], "method": {"slab": "The slab was cut from the bulk crystal, with 4 bilayers, of which the lowest 2 are held. Its back is bare and relaxed. For this record DFT relaxed all but the 64 held atoms of the slab's 128 (Zn₆₄O₆₄), in a periodic cell of 12.23 by 12.23 Å at 116° (1.34 nm²) that is 30 Å high.", "dft": "Plane-wave PAW DFT in our DFT code, with a cutoff of 570 eV (around which the plane waves fade out), the Γ point alone, Gaussian smearing of 0.02 eV and a dipole correction. Each gas is one molecule in a box, at the same cutoff. Structures were converged on r²SCAN+rVV10's own forces, to 0.03 eV/Å unless a doubt says otherwise, by our optimiser, in which a learned potential only chooses the next point. Each energy is then a single point with a search for lower electronic states, magnetic ones included. The values in HSE06-D3(BJ), rev-vdW-DF2, RPBE and ωB97M-V are such single points on r²SCAN+rVV10's structures, and not those methods' own minima or saddles. RPBE has no dispersion term, so can put a state that dispersion binds, as it does a large adsorbed molecule, far too high.", "search": "Each changed surface was searched with the potential PET-MAD-S 1.6, learned from r²SCAN without spin, with D3(BJ) added, in 480 to 960 relaxations from random starts, short hot dynamics, ligands placed anew, hops of anions and hops of protons. Only forms in which every ligand is whole and bonded to the reacting atom, and no other metal atom has moved by over 1.6 Å, were counted. Those counts include a deeper search, from new starts and with more moves of anions, for the surface with 2 Cl and 1 PEt₃ on its Zn atom and 2 H on its O atoms, the surface with 2 Cl and 2 PEt₃ on its Zn atom and 2 H on its O atoms and the surface without its Zn atom and with 2 H in its place. Some of its starts had the Cl and OH where other ligands' searches had put them. The vacancy was also searched without the limit on moves, which gained 0.1 eV at most. Molecules' shapes and spins were searched with the learned potential OrbMol-v2. DFT relaxed the lowest one or few of each, and its own lowest is given. A lower form may exist.", "crystal": "The bulk crystal is ZnO in the space group P6_3mc, relaxed in r²SCAN+rVV10, with a 7×7×4 mesh of k-points."}, "known_errors": ["This sort of step hasn't been checked against measurements on surfaces.", "A search with twice the effort and another seed led DFT to a form of one of the changed surfaces over 0.1 eV lower in 11 of 46 repeated cases (by up to 1.33 eV). Those repeats were made without any deeper search. On halides, slabs with 1.5 to 2.1 times the atoms changed 12 cases' energies by 0.076 eV on average (2.1% of their mean size), and by at most 0.22. VASP, on the same structures and where it found the same total moments, changed 26 cases' energies by 0.035 eV on average (1.3% of their mean size), and by at most 0.18. A finer k-mesh changed 24 cases' energies by 0.007 eV on average (0.2% of their mean size), and by at most 0.08.", "With two or more ligands on the atom, one search alone can miss a far lower form. ", "Molecules and crystals passed our check of the changes between like cases, against measured or tabulated enthalpies, which include the vibrations that these energies lack. r²SCAN+rVV10's mean errors, with their shares of the enthalpies' mean size, were 0.17 eV (5%) for 19 sublimations of halides, 0.10 eV (9%) for 13 gaseous dimers and adducts, 0.31 eV (33%) for 9 gas reactions that each exchange two to four F for Cl (half of it from InF₃ alone) and 0.33 eV (35%) for 4 reactions that form gaseous acetylacetonates. In the first two groups its values mostly lie above the enthalpies. On r²SCAN+rVV10's structures the four shares were 4, 8, 50 and 52% in HSE06-D3(BJ); 11, 10, 39 and 46% in rev-vdW-DF2; 43, 42, 41 and 53% in RPBE; 4, 5, 35 and 24% in ωB97M-V.", "Energies are electronic ones, extrapolated to no smearing, with no zero-point, thermal or entropy terms and no spin–orbit coupling. They hold for this slab and coverage, and the slab's size wasn't varied for this case.", "These are differences between minima. No barrier was calculated, nor any decomposition of the ligands, and each gas is the one written molecule, though some would condense or form larger ones."], "values": [{"quantity": "energy to take up the last ligand", "definition": "[the surface with 2 Cl and 1 PEt₃ on its Zn atom and 2 H on its O atoms] + PEt₃ → [the surface with 2 Cl and 2 PEt₃ on its Zn atom and 2 H on its O atoms]", "eV": {"r²SCAN+rVV10": -1.35, "HSE06-D3(BJ)": -1.42, "rev-vdW-DF2": -1.13, "RPBE": 0.18, "ωB97M-V": -1.35}, "agreement": "The 4 methods with dispersion agree on the sign, and span 0.29 eV, or 21% of r²SCAN+rVV10's value. RPBE, without dispersion, has the opposite sign to r²SCAN+rVV10."}, {"quantity": "energy for the atom to leave with its ligands", "definition": "[the surface with 2 Cl and 2 PEt₃ on its Zn atom and 2 H on its O atoms] → [the surface without its Zn atom and with 2 H in its place] + ZnCl₂(PEt₃)₂", "eV": {"r²SCAN+rVV10": 3.71, "HSE06-D3(BJ)": 3.87, "rev-vdW-DF2": 3.11, "RPBE": 0.5, "ωB97M-V": 3.8}, "agreement": "The 4 methods with dispersion agree on the sign, and span 0.76 eV, or 20% of r²SCAN+rVV10's value. RPBE, without dispersion, has the same sign as r²SCAN+rVV10."}, {"quantity": "energy of the whole removal from this site", "definition": "[the starting surface] + 2 HCl + 2 PEt₃ → [the surface without its Zn atom and with 2 H in its place] + ZnCl₂(PEt₃)₂", "eV": {"r²SCAN+rVV10": -3.6, "HSE06-D3(BJ)": -3.61, "rev-vdW-DF2": -3.35, "RPBE": -2.82, "ωB97M-V": -3.51}, "agreement": "The 4 methods with dispersion agree on the sign, and span 0.26 eV, or 7% of r²SCAN+rVV10's value. RPBE, without dispersion, has the same sign as r²SCAN+rVV10."}, {"quantity": "energy of the whole removal from the bulk crystal", "definition": "[one Zn atom's share of the bulk crystal] + 2 HCl + 2 PEt₃ → ZnCl₂(PEt₃)₂ + H₂O", "eV": {"r²SCAN+rVV10": -2.36, "HSE06-D3(BJ)": -2.46, "rev-vdW-DF2": -2.25, "RPBE": -2.06, "ωB97M-V": -2.25}, "agreement": "The 4 methods with dispersion agree on the sign, and span 0.21 eV, or 9% of r²SCAN+rVV10's value. RPBE, without dispersion, has the same sign as r²SCAN+rVV10."}], "notes": ["In the search for the surface with 2 Cl and 1 PEt₃ on its Zn atom and 2 H on its O atoms, the learned potential met a form 0.62 eV below its own lowest, in which a ligand was no longer bonded to the reacting atom, and which DFT didn't calculate. That form was passed over, so the state may be metastable.", "With 2 Cl and 1 PEt₃, the Zn atom has moved 4.6 Å from its site, and is already partly removed.", "In the search for the surface with 2 Cl and 2 PEt₃ on its Zn atom and 2 H on its O atoms, the learned potential met a form 0.26 eV below its own lowest, in which a ligand was no longer bonded to the reacting atom, and which DFT didn't calculate. That form was passed over, so the state may be metastable.", "With 2 Cl and 2 PEt₃, the Zn atom has moved 7.0 Å from its site, and is already partly removed.", "With 2 Cl and 2 PEt₃, a ligand is mainly bonded to a neighbouring Zn atom."], "states": {"about": "All of these are r²SCAN+rVV10's, unless a key names another method. An atom's number is its place in the cell, and a bonded neighbour is any atom within about 1.3 times the sum of the covalent radii. A slab's gap and edges are those of the whole thin slab at its k-points, surface states and underside included, so they aren't the material's own. Where a molecule has no bound empty level, its LUMO is a state of its box. The dipole is the whole cell's, and is positive where its positive end is on top. Numbers differ from state to state. Positions are those of the reacting atom, its ligands and their bonded neighbours, or of the atoms around a vacancy, with the vacuum along +z.", "each": [{"state": "the starting surface", "formula": "Zn₆₄O₆₄", "bonded_neighbours_Å": {"Zn115": "O123 1.84, O107 1.91, O110 1.91"}, "bonds_that_tie_it_to_the_surface_Å": {"Zn115": [1.84, 1.91, 1.91]}, "bader_charges_e": {"Zn115": 1.25}, "gap_eV": {"r²SCAN+rVV10": 1.26, "HSE06-D3(BJ)": 2.55}, "band_edges_from_the_vacuum_eV": {"r²SCAN+rVV10": {"highest_filled": -5.91, "lowest_empty": -4.65}, "HSE06-D3(BJ)": {"highest_filled": -6.72, "lowest_empty": -4.17}}, "dipole_e_Å": -0.02, "positions_Å": "O107 -3.77 9.94 14.35; O110 -5.47 7.20 14.35; Zn115 -3.92 8.13 14.97; O123 -2.39 7.18 15.32"}, {"state": "the surface with 2 Cl and 1 PEt₃ on its Zn atom and 2 H on its O atoms", "formula": "Zn₆₄PC₆H₁₇O₆₄Cl₂", "other_starts_relaxed_by_dft_lie_higher_by_eV": [0.0, 0.1, 0.71, 0.79, 0.86, 1.15], "bonded_neighbours_Å": {"Zn115": "O127 1.94, P132 2.34, Cl154 2.36, Cl131 2.38", "H129": "O123 0.96", "H130": "O110 0.98"}, "bonds_that_tie_it_to_the_surface_Å": {"Zn115": [1.94]}, "ligands'_bonds_to_metal_atoms_Å": ["Cl: Cl131–Zn115 2.38, Cl131–Zn119 2.34", "PEt₃: P132–Zn115 2.34", "Cl: Cl154–Zn115 2.36, Cl154–Zn118 2.31"], "rise_from_its_starting_place_Å": 2.1, "bader_charges_e": {"Zn115": 1.07, "Cl131": -0.65, "P132": 1.66, "Cl154": -0.64, "sum over the ligands": -0.98}, "gap_eV": {"r²SCAN+rVV10": 1.32, "HSE06-D3(BJ)": 2.62}, "dipole_e_Å": 0.72}, {"state": "the surface with 2 Cl and 2 PEt₃ on its Zn atom and 2 H on its O atoms", "formula": "Zn₆₄P₂C₁₂H₃₂O₆₄Cl₂", "other_starts_relaxed_by_dft_lie_higher_by_eV": [0.24, 0.34, 1.29, 1.45, 1.51, 1.56], "bonded_neighbours_Å": {"Zn115": "O125 1.95, P133 2.40, P155 2.42, Cl131 2.60, Cl130 2.73", "H129": "O123 0.97", "H132": "O128 0.96"}, "bonds_that_tie_it_to_the_surface_Å": {"Zn115": [1.95]}, "ligands'_bonds_to_metal_atoms_Å": ["Cl: Cl130–Zn115 2.73, Cl130–Zn120 2.27", "Cl: Cl131–Zn115 2.60, Cl131–Zn117 2.29", "PEt₃: P133–Zn115 2.40", "PEt₃: P155–Zn115 2.42"], "rise_from_its_starting_place_Å": 2.43, "bader_charges_e": {"Zn115": 1.0, "Cl130": -0.69, "Cl131": -0.68, "P133": 1.6, "P155": 1.64, "sum over the ligands": -0.89}, "gap_eV": {"r²SCAN+rVV10": 1.31, "HSE06-D3(BJ)": 2.61}, "band_edges_from_the_vacuum_eV": {"r²SCAN+rVV10": {"highest_filled": -4.05, "lowest_empty": -2.73}, "HSE06-D3(BJ)": {"highest_filled": -4.91, "lowest_empty": -2.3}}, "dipole_e_Å": 1.37, "positions_Å": "Zn115 -5.75 1.47 17.40; Zn117 -7.49 2.73 15.30; Zn120 -3.09 0.01 15.27; O123 -9.30 -3.71 15.28; O125 -5.79 1.68 15.46; O128 -1.39 -1.04 15.25; H129 -10.12 -3.21 15.14; Cl130 -3.39 0.09 17.51; Cl131 -7.98 2.79 17.54; H132 -1.16 -1.18 16.17; P133 -6.56 -0.52 18.47; C134 -6.04 -2.12 17.71; C135 -6.93 -3.33 17.95; C136 -8.34 -0.63 18.93; C137 -9.39 -0.60 17.83; C138 -5.77 -0.55 20.14; C139 -5.88 -1.84 20.94; H140 -6.02 -1.89 16.64; H141 -5.01 -2.29 18.04; H142 -7.89 -3.23 17.44; H143 -7.10 -3.53 19.00; H144 -6.44 -4.22 17.53; H145 -8.49 0.22 19.61; H146 -8.45 -1.54 19.54; H147 -10.39 -0.65 18.27; H148 -9.28 -1.44 17.14; H149 -9.34 0.35 17.29; H150 -6.21 0.29 20.69; H151 -4.72 -0.30 19.97; H152 -5.39 -1.72 21.91; H153 -5.39 -2.67 20.43; H154 -6.92 -2.12 21.13; P155 -4.72 3.16 18.78; C156 -5.11 4.87 18.26; C157 -4.61 5.99 19.15; C158 -5.22 3.08 20.55; C159 -6.72 3.21 20.79; C160 -2.89 3.13 18.96; C161 -2.13 3.46 17.68; H162 -4.66 4.93 17.25; H163 -6.20 4.91 18.12; H164 -3.53 5.94 19.29; H165 -4.82 6.95 18.68; H166 -5.09 5.99 20.13; H167 -4.84 2.13 20.94; H168 -4.67 3.87 21.07; H169 -7.28 2.42 20.30; H170 -6.94 3.18 21.86; H171 -7.10 4.15 20.40; H172 -2.62 3.83 19.76; H173 -2.64 2.13 19.30; H174 -1.06 3.29 17.81; H175 -2.30 4.49 17.35; H176 -2.50 2.81 16.87"}, {"state": "PEt₃", "formula": "PC₆H₁₅", "other_starts_relaxed_by_dft_lie_higher_by_eV": [0.1], "bader_charges_e": {"P1": 1.51}}, {"state": "the surface without its Zn atom and with 2 H in its place", "formula": "Zn₆₃H₂O₆₄", "other_starts_relaxed_by_dft_lie_higher_by_eV": [0.09, 0.2], "bonded_neighbours_Å": {"H128": "O122 0.96", "H129": "O110 0.98", "O107": "Zn115 1.88, Zn104 1.93, Zn83 1.93", "O110": "H129 0.98, Zn117 1.96, Zn103 2.04, Zn86 2.06", "O122": "H128 0.96, Zn102 1.93, Zn99 1.94"}, "gap_eV": {"r²SCAN+rVV10": 1.29, "HSE06-D3(BJ)": 2.58}, "dipole_e_Å": 0.09, "positions_Å": "O107 -3.80 9.80 14.37; O110 -5.43 7.28 14.33; O122 -2.07 6.98 15.39; H128 -2.56 7.30 16.15; H129 -4.73 7.89 14.66"}, {"state": "ZnCl₂(PEt₃)₂", "formula": "ZnP₂C₁₂H₃₀Cl₂", "other_starts_relaxed_by_dft_lie_higher_by_eV": [0.06], "bonded_neighbours_Å": {"Zn1": "Cl3 2.24, Cl2 2.25, P4 2.35, P26 2.35"}, "bader_charges_e": {"Zn1": 0.92, "Cl2": -0.71, "Cl3": -0.71, "P4": 1.67, "P26": 1.67}, "homo_lumo_gap_eV": {"r²SCAN+rVV10": 5.05, "HSE06-D3(BJ)": 5.45}, "positions_Å": "Zn1 10.49 8.21 10.44; Cl2 11.23 6.10 10.21; Cl3 8.76 9.00 9.25; P4 9.68 8.10 12.64; C5 8.13 7.14 12.54; C6 7.42 6.86 13.86; C7 10.76 7.15 13.78; C8 12.17 7.72 13.84; C9 9.25 9.63 13.55; C10 8.15 10.42 12.85; H11 7.49 7.68 11.84; H12 8.41 6.21 12.03; H13 7.15 7.78 14.37; H14 6.50 6.30 13.68; H15 8.04 6.26 14.53; H16 10.30 7.11 14.77; H17 10.79 6.13 13.38; H18 12.79 7.14 14.53; H19 12.18 8.76 14.19; H20 12.64 7.69 12.86; H21 8.97 9.38 14.58; H22 10.17 10.22 13.61; H23 7.19 9.90 12.91; H24 8.03 11.40 13.32; H25 8.37 10.57 11.79; P26 12.28 9.53 9.71; C27 13.72 9.76 10.82; C28 14.85 10.65 10.30; C29 12.98 8.77 8.20; C30 11.92 8.47 7.14; C31 11.76 11.21 9.22; C32 11.26 12.02 10.41; H33 13.33 10.14 11.77; H34 14.09 8.75 11.04; H35 14.50 11.66 10.11; H36 15.66 10.71 11.04; H37 15.27 10.26 9.38; H38 13.77 9.42 7.80; H39 13.46 7.84 8.53; H40 12.38 7.99 6.28; H41 11.42 9.38 6.80; H42 11.16 7.80 7.54; H43 12.57 11.72 8.69; H44 10.94 11.06 8.51; H45 12.06 12.21 11.13; H46 10.88 12.99 10.08; H47 10.45 11.50 10.92"}, {"state": "HCl", "formula": "HCl", "bonded_neighbours_Å": {"H1": "Cl2 1.28"}, "bader_charges_e": {"H1": 0.29, "Cl2": -0.29}}, {"state": "H₂O", "formula": "H₂O", "bonded_neighbours_Å": {"H1": "O2 0.96"}, "bader_charges_e": {"H1": 0.57, "O2": -1.14}}]}, "run_times": ["r²SCAN+rVV10 relaxation in our DFT code, with the learned potential PET-MAD choosing the steps, 21 runs (128 to 176 atoms): 30 to 286 s each on 16 vCPUs (AMD EPYC, Intel Xeon).", "r²SCAN+rVV10 single point in our DFT code, with a search for lower electronic states, 21 runs (128 to 176 atoms): 63 to 388 s each on 16 vCPUs (AMD EPYC, Intel Xeon).", "search for low forms with the learned potential PET-MAD and D3(BJ), 22 runs (129 to 176 atoms): 736 to 5,942 s each on 16 vCPUs (AMD EPYC, Intel Xeon).", "search for low forms with the learned potential PET-MAD and D3(BJ), 3 runs (128 to 129 atoms): 1,437 to 2,413 s each on 32 vCPUs (AMD EPYC).", "rev-vdW-DF2 single point in our DFT code, with a search for lower electronic states, 5 runs (128 to 176 atoms): 40 to 131 s each on 16 vCPUs (AMD EPYC, AMD EPYC 9R45, Intel Xeon 6975P-C).", "RPBE single point in our DFT code, with a search for lower electronic states, 5 runs (128 to 176 atoms): 31 to 74 s each on 16 vCPUs (AMD EPYC, Intel Xeon).", "HSE06-D3(BJ) single point in our DFT code, with a search for lower electronic states, 2 runs (128 to 129 atoms): 13 to 17 s each on one H200.", "ωB97M-V single point in our DFT code, with a search for lower electronic states, 2 runs (128 to 176 atoms): 30 to 39 s each on one H100.", "HSE06-D3(BJ) single point in our DFT code, with a search for lower electronic states (154 atoms): 504 s on 16 vCPUs (Intel Xeon).", "ωB97M-V single point in our DFT code, with a search for lower electronic states (154 atoms): 1,467 s on 16 vCPUs (Intel Xeon).", "HSE06-D3(BJ) single point in our DFT code, with a search for lower electronic states, 2 runs (129 to 176 atoms): 20 to 26 s each on one H100.", "search for a molecule's low forms with the learned potential OrbMol-v2, 4 runs (2 to 47 atoms): 8 to 274 s each on 8 vCPUs (AMD EPYC, Intel Xeon).", "r²SCAN+rVV10 relaxation of a molecule in our DFT code, with the learned potential OrbMol-v2 choosing the steps, 6 runs (2 to 47 atoms): 13 to 152 s each on 16 vCPUs (AMD EPYC, Intel Xeon).", "r²SCAN+rVV10 single point of a molecule in our DFT code, with a search for lower electronic states, 4 runs (2 to 22 atoms): 32 to 63 s each on 8 vCPUs (AMD EPYC).", "rev-vdW-DF2 single point of a molecule in our DFT code, with a search for lower electronic states, 3 runs (2 to 22 atoms): 18 to 40 s each on 8 vCPUs (AMD EPYC).", "RPBE single point of a molecule in our DFT code, with a search for lower electronic states, 3 runs (2 to 22 atoms): 9 to 18 s each on 8 vCPUs (AMD EPYC).", "HSE06-D3(BJ) single point of a molecule in our DFT code, with a search for lower electronic states (22 atoms): 15 s on one H200.", "ωB97M-V single point of a molecule in our DFT code, with a search for lower electronic states (22 atoms): 21 s on one H200.", "ωB97M-V single point in our DFT code, with a search for lower electronic states, 2 runs (129 atoms): 30 to 35 s each on one H200.", "r²SCAN+rVV10 single point of a molecule in our DFT code, with a search for lower electronic states, 2 runs (47 atoms): 65 to 185 s each on 16 vCPUs (AMD EPYC, Intel Xeon).", "rev-vdW-DF2 single point of a molecule in our DFT code, with a search for lower electronic states (47 atoms): 146 s on 16 vCPUs (Intel Xeon).", "RPBE single point of a molecule in our DFT code, with a search for lower electronic states (47 atoms): 43 s on 16 vCPUs (Intel Xeon).", "HSE06-D3(BJ) single point of a molecule in our DFT code, with a search for lower electronic states (47 atoms): 302 s on 16 vCPUs (Intel Xeon).", "a run of our DFT code that needed more memory (47 atoms): 148 s on 16 vCPUs (Intel Xeon).", "ωB97M-V single point of a molecule in our DFT code, with a search for lower electronic states (47 atoms): 548 s on 32 vCPUs (AMD EPYC 9755).", "HSE06-D3(BJ) single point of a molecule in our DFT code, with a search for lower electronic states, 2 runs (2 to 3 atoms): 17 to 20 s each on 8 vCPUs (AMD EPYC).", "ωB97M-V single point of a molecule in our DFT code, with a search for lower electronic states, 2 runs (2 to 3 atoms): 60 to 66 s each on 8 vCPUs (AMD EPYC).", "r²SCAN+rVV10 single point of the bulk crystal in our DFT code, with a search for lower electronic states (4 atoms): 4 s on 16 vCPUs (AMD EPYC).", "rev-vdW-DF2 single point of the bulk crystal in our DFT code, with a search for lower electronic states (4 atoms): 4 s on 16 vCPUs (AMD EPYC).", "RPBE single point of the bulk crystal in our DFT code, with a search for lower electronic states (4 atoms): 4 s on 16 vCPUs (AMD EPYC).", "HSE06-D3(BJ) single point of the bulk crystal in our DFT code, with a search for lower electronic states (4 atoms): 14 s on one H200.", "ωB97M-V single point of the bulk crystal in our DFT code, with a search for lower electronic states (4 atoms): 14 s on one H100."]}